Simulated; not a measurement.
{"formula": "BaBr2·2H2O", "space_group": "C2/c", "property": "lattice thermal conductivity", "of": {"temperature_K": 600}, "method": {"name": "the phonons' Boltzmann equation with three-phonon, four-phonon and isotope scattering, and wave-like tunnelling between branches, on forces from r²SCAN", "program": "The DFT code, phono3py 4.13 and FourPhonon 1.3, with our own scripts for the force constants", "known_error": "In our tests near 300 K, some in PBEsol, crystals that were too anharmonic for this method or had imaginary modes came out at 0.3 to 4 times the measured value."}, "notes": ["The crystal is taken as perfectly ordered, and any mixing of its elements on one kind of site, as in a solid solution, would usually lower the conductivity, and greatly if their masses differ widely.", "Wavevectors q are in the reciprocal axes of the conventional cell.", "The remaining notes are on the crystal's structure and ground state.", "The gap in r²SCAN is typically 20 to 30% too narrow, by our tests."], "caution": "Some of these results are doubtful; see the notes after them.", "structure": {"cell": {"a": 10.496, "b": 7.165, "c": 8.381, "beta": 113.53}, "sites": [["Ba", "4e", 0, 0.1023, 0.25], ["O", "8f", 0.0073, 0.2387, 0.9408], ["H", "8f", 0.073, 0.3136, 0.6306], ["H", "8f", 0.0869, 0.3154, 0.95], ["Br", "8f", 0.2172, 0.4758, 0.3519]], "relaxed_in": "r²SCAN", "starting_structure": "a calculated one from the Materials Project"}, "values": {"conductivity_W_per_m_K": null}, "ground_state": {"method": "r²SCAN", "program": "dft", "energy_above_hull_meV_per_atom": 0, "magnetic_order": "none"}, "notes_on_the_results": {"notes": ["The conductivity isn't settled, since the calculation gives its phonons a mean width of 39.5% of their frequencies, counting none as over 100%, which is too wide for the method, whose limit is 8%. That width may be the method's error, since the crystal has stiff bonds, with phonons up to 3586 cm⁻¹, and where such bonds swing, as in a molecular ion, this method can overstate four-phonon scattering. Without four-phonon scattering, whose calculated rates are unsure once they are so high, the mean width would be 6.4%. The fitted force constants give no imaginary phonon.", "The solution itself came to 1.67 W/(m K), as a mean over directions. That and the figures below may be far off, and count as no values. In our tests, crystals that were too anharmonic mostly came out at 0.4 to 0.9 times their measured conductivities, but CuI at 4 times. The force constants were fitted to the forces in 78 randomly displaced supercells, with Born charges found by perturbation theory with r²SCAN.", "By direction, the solution came to 2.51 W/(m K) along a, 1.45 along b and 0.70 along c, and its principal values are 0.70, 1.45 and 2.87. The lowest lies along c.", "The heat capacity is 1.97 MJ/(m³ K). In displacements as large as classical thermal motion's, the cubic forces are 30% of the harmonic ones. The strongest bonds set that figure, which says little of a loosely held atom. Over all the modes, most of which carry little heat, the phonons' widths are on average 39.5% of their frequencies, and would be 6.4% without four-phonon scattering. Four-phonon collisions make 36% of the scattering of those that carry the heat.", "Half of the heat is carried by phonons below 32 cm⁻¹, and nine tenths below 67, in a spectrum that reaches 3586 and whose widest gap runs from 1629 to 3499. Half is carried by free paths of over 6.5 nm, in modes that hold 0.44% of the heat capacity. Half is carried by phonons that are faster than 1.9 km/s, and half by those that live longer than 2.6 ps. These medians follow whichever modes still carry the heat, so more scattering can raise them. Those figures are of the mean over directions. In the worst one, half of the heat is carried by modes that hold 0.46% of the heat capacity, and the carriers' velocities have a median component that way of 1.4 km/s, and their lifetimes a median of 2.1 ps. In the best, those are 0.26%, 1.5 km/s and 2.6 ps.", "By frequency, 18% of the heat is carried below 20 cm⁻¹, and from there, in steps of 10 cm⁻¹, the shares are 29, 21, 12, 7, 4, 3 and 2%, with 4% above 90. By branch, counted from the lowest at each wavevector, the first 6 carry 20, 31, 30, 3, 3 and 2%, and the other 48 together 11%.", "These are the 8 modes with the largest shares of the heat on this mesh of 350 wavevectors, each with its number of equivalent wavevectors, its frequency, speed and lifetime, and their joint share: branch 3 at q = (0, 1/7, 0), ×2, 21 cm⁻¹, 3.1 km/s, 14 ps, 7.2%; branch 3 at q = (1/5, 0, 0), ×2, 26 cm⁻¹, 3.6 km/s, 6.2 ps, 4.6%; branch 3 at q = (1/5, 1/7, −1/5), ×4, 37 cm⁻¹, 3.1 km/s, 2.8 ps, 2.8%; branch 3 at q = (1/5, 1/7, 0), ×4, 35 cm⁻¹, 3.3 km/s, 2.5 ps, 2.6%; branch 2 at q = (0, 1/7, 1/5), ×4, 23 cm⁻¹, 2.2 km/s, 4.8 ps, 2.6%; branch 3 at q = (0, 1/7, 1/5), ×4, 36 cm⁻¹, 3.0 km/s, 2.5 ps, 2.4%; branch 2 at q = (1/5, 1/7, 0), ×4, 17 cm⁻¹, 1.8 km/s, 7.0 ps, 2.3%; branch 3 at q = (1/5, 0, −1/5), ×2, 29 cm⁻¹, 3.3 km/s, 3.1 ps, 2.3%. The modes nearest Γ also stand for the longer waves that the mesh misses, so their shares, and those of the lowest frequencies, depend on the mesh. The four-phonon rates are sampled at random, so the lifetime and share of a mode that is scattered mostly that way can be far off.", "It would be 15% higher without four-phonon scattering, the same with one isotope of each element, and the same by relaxation times, which treat every collision as resisting the flow. Tunnelling between modes gives 85% of it, or 1.4 W/(m K), which is left out of the shares of the heat above. Our own correction for the longest sound waves, which phono3py's mesh samples poorly, gives 3% of the conductivity. In grains of 100 nm, whose walls scatter every phonon, it is 1.65 W/(m K), or 99% as much. That includes 1.4 W/(m K) of tunnelling, which was calculated again with the walls' scattering added to the modes' widths. Of the heat in those grains, tunnelling aside, half is carried below 33 cm⁻¹ and nine tenths below 70, and the lowest three branches carry 79%. With tunnelling, the conductivity within such a grain is 2.49 W/(m K) along a, 1.42 along b and 0.68 along c. Tunnelling isn't calculated again for the mean values without four-phonon scattering and with one isotope of each element, but is held at 1.4 W/(m K).", "By the fitted force constants, the lowest optical mode at Γ is 48 cm⁻¹, with 79% of its kinetic energy on Ba and 20% on Br; and the lowest mode of the waves that double the cell, at q = (0, 0, 1/2), is 36 cm⁻¹, with 56% of its kinetic energy on Ba and 38% on Br. Under 40 cm⁻¹ the fit can be off by tens of cm⁻¹, and can hide a weak instability. A mode can be low because its atoms are heavy, so these shares needn't show which atom is held most loosely.", "At 600 K its phonons are strongly damped. Heat then also shifts their frequencies, which is left out, and can change the value by a third or more. The widths and the four-phonon share may be too high, and the conductivity too low, since the crystal has stiff bonds, with phonons up to 3586 cm⁻¹, and where such bonds swing, as in a molecular ion, this method can overstate four-phonon scattering. Hydrogen's zero-point motion is large, and its effect on the force constants is left out. In our test, r²SCAN gave LiH 1.5 times its measured conductivity, and NaH 3 times a pressed pellet's.", "A separate calculation of its harmonic spectrum, by frozen waves, found no imaginary mode at its own wavevectors."]}, "run_times": {"this_property": ["Drawing of randomly displaced supercells: 2 s on 4 vCPUs (AMD EPYC).", "r²SCAN single point, 66 runs: from 6 s (90 atoms, 2 k-points) to 14 s (90 atoms, 4 k-points) on 16 vCPUs (AMD EPYC), summing to 10 min.", "r²SCAN single point, 16 runs: from 11 s (72 atoms, 2 k-points) to 17 s (54 atoms, 4 k-points) on 4 vCPUs (AMD EPYC), summing to 3.9 min.", "r²SCAN DFPT permittivity and Born charges with their ground state (18 atoms, 45 k-points, further k-points of its own for the field's response): 15 s on 16 vCPUs (AMD EPYC).", "phono3py and FourPhonon, phonon Boltzmann transport with three-phonon scattering and randomly sampled four-phonon processes, after a fit of force constants to given forces (18 atoms, 350 three-phonon q-points): 5.7 min on 16 vCPUs (AMD EPYC).", "Together these used 4.6 vCPU-hours."]}}